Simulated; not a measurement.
{"formula": "Zn2InF8", "space_group": "P-1", "property": "Bader charges", "method": {"name": "r²SCAN+rVV10, with Bader's analysis of the density", "program": "our DFT code", "known_error": "In our tests on over 100 crystals, our DFT code's and VASP's mean charges of an element differed by 0.01 e in the median, and by about 0.3 e at most, in perchlorates, where our DFT code's match a calculation with all the electrons."}, "notes": ["Sites are numbered by element in the order of the structure's list, and are given only where an element's atoms differ by 0.05 e or more.", "A Bader charge is not an oxidation state: in a salt it's usually smaller, and in an alloy it also counts how the atoms share the space.", "Our own script averages the atoms' charges, and gives any maximum of the density on a bond between two like atoms of a non-metal or metalloid to those atoms.", "The remaining notes are on the crystal's structure and ground state.", "By the formula's charges, its anions' p bands have holes, which r²SCAN+rVV10 tends to spread too far. A real crystal would probably trap those, on single anions or between two, and so have a wider gap.", "r²SCAN+rVV10 can choose the wrong magnetic order, or give one to a crystal that really has none."], "caution": "The crystal's structure or ground state is in some doubt; see the notes after the results.", "values": {"mean_charges_e": {"Zn": 1.65, "In": 2.22, "F": -0.69}, "charges_of_unlike_sites_e": {"F1": -0.71, "F2": -0.66, "F3": -0.66, "F4": -0.73}, "mean_basin_volumes_Å3": {"Zn": 8.4, "In": 11.0, "F": 13.9}}, "structure": {"cell": {"a": 3.216, "b": 4.769, "c": 9.613, "alpha": 97.69, "beta": 92.36, "gamma": 107.57}, "sites": [["Zn", "2i", 0.3043, 0.5431, 0.3584], ["In", "1a", 0, 0, 0], ["F", "2i", 0.1245, 0.2577, 0.1956], ["F", "2i", 0.0868, 0.2502, 0.6846], ["F", "2i", 0.3769, 0.7057, 0.5574], ["F", "2i", 0.3974, 0.757, 0.0605]], "relaxed_in": "r²SCAN+rVV10", "starting_structure": "a calculated one from the Alexandria database"}, "ground_state": {"method": "r²SCAN+rVV10", "program": "our DFT code", "energy_above_hull_meV_per_atom": 111, "magnetic_order": "ferromagnetic", "kind_of_order_is_decided_in_this_method": false}, "notes_on_the_results": {"notes": ["The remaining notes are on the crystal's structure and ground state.", "The crystal's relaxation moved far from the starting structure.", "The magnetic order is undecided, since the lowest states are too close to rank with confidence.", "The gap depends on the order: in r²SCAN+rVV10 and on the same k-points, another state, with opposed spins and no net moment, has a gap that is 0.07 eV wider."]}, "run_times": {"this_property": ["Our DFT code, r²SCAN+rVV10 single point with Bader charges (11 atoms, 280 k-points, spin-polarised): 40 s on 16 vCPUs (AMD EPYC)."]}}